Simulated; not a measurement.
{"formula": "CaMgSi", "space_group": "Pnma", "property": "relaxed structure and ground state", "method": {"name": "AM05", "program": "VASP 6.6.1", "in_general": "The crystal is relaxed with density functional theory in VASP, a plane-wave PAW code, using AM05, a GGA functional, with spin. DFT starts from a learned potential's guess (PET-MAD or PET-OMat) where that lies near the starting structure, and from the starting structure too where the guess goes far. A few collinear magnetic orders are tried wherever a moment survives, and the relaxation keeps the starting symmetry unless such an order lowers it. All this is at 0 K, for perfectly ordered crystals, without zero-point energy, spin–orbit coupling, a Hubbard U or long-range dispersion forces. VASP gives the energies, forces and stresses, and our own optimiser moves the atoms and the cell, with the stress corrected for the finite cutoff."}, "structure": {"cell": {"a": 7.39, "b": 4.402, "c": 8.235}, "sites": [["Ca", "4c", 0.0187, 0.25, 0.1816], ["Mg", "4c", 0.1453, 0.25, 0.5636], ["Si", "4c", 0.2691, 0.25, 0.8843]], "relaxed_in": "AM05", "starting_structure": "a measured one from the Crystallography Open Database", "before_relaxation": {"space_group": "Pnma", "cell": {"a": 7.475, "b": 4.427, "c": 8.315}, "sites": [["Ca", "4c", 0.0194, 0.25, 0.1808], ["Mg", "4c", 0.1442, 0.25, 0.5638], ["Si", "4c", 0.2707, 0.25, 0.8856]]}}, "values": {"volume_Å3_per_atom": 22.32, "density_g_per_cm3": 2.29, "formation_energy_eV_per_atom": -0.433, "band_gap_eV": 0.0, "magnetic_order": "none"}, "measured": ["Measured at an unlisted temperature: a = 7.475 Å, b = 4.427 Å and c = 8.315 Å (Whalen et al., Chemistry of Materials, 2010; COD 4000954). The relaxed volume is 2.6% smaller. In the measured cell, the relaxed fractional coordinates put every atom within 0.02 Å of its measured place."], "notes_on_the_results": {"notes": ["Relaxed CaMgSi: space group Pnma, 12 atoms in the primitive cell, 22.32 Å³ per atom, 2.29 g/cm³", "Neighbours: Ca has 5 Si (1 at 3.07, 2 at 3.11 and 2 at 3.18 Å), 6 Mg at 3.27 to 3.46 Å and 2 Ca at 3.72 Å. Mg has 4 Si (2 at 2.72, 1 at 2.80 and 1 at 2.81 Å), 2 Mg at 3.25 Å and 6 Ca at 3.27 to 3.46 Å. Si has 4 Mg (2 at 2.72, 1 at 2.80 and 1 at 2.81 Å) and 5 Ca (1 at 3.07, 2 at 3.11 and 2 at 3.18 Å).", "Formation energy: −0.433 eV per atom, from fcc Ca (space group Fm-3m), hcp Mg (space group P6_3/mmc) and Si (space group Fd-3m).", "Magnetism: no moments survive from a start with parallel spins.", "Band gap (AM05): none, as the valence and conduction bands overlap, by at least 0.14 eV. The density of states at the Fermi level, averaged over about 0.1 eV, is 0.07 per eV per atom."]}, "run_times": {"this_calculation": ["VASP, AM05 single point, 3 runs (12 atoms): from 35 s (24 k-points, spin-polarised, light settings) to 1.9 min (168 k-points) on 16 vCPUs, summing to 3.4 min.", "The learned potential PET-OMat, finite-difference Hessian to precondition DFT's relaxation (12 atoms): 9 s on 4 vCPUs (Intel Xeon).", "VASP, AM05 relaxation (12 atoms, 72 k-points, 3 steps): 2.8 min on 16 vCPUs (AMD EPYC).", "VASP, AM05 single point with band energies (12 atoms, 168 k-points, bands at 427 k-points): 9.6 min on 16 vCPUs (AMD EPYC).", "Together these used 4.2 vCPU-hours."]}}